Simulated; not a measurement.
{"formula": "Sc6RhAl2", "space_group": "P-62m", "property": "a calculation that gave no result", "of": {"calculation": "magnetocrystalline anisotropy", "settings": {"functional": "r2SCAN", "self-consistent": false}}, "method": {"name": "magnetocrystalline anisotropy, for the crystal as relaxed in r²SCAN", "program": "dft"}, "notes": ["The remaining notes are on the crystal's structure and ground state.", "r²SCAN can give a metal moments that are too large, or that the real one lacks, and can choose the wrong order."], "structure": {"cell": {"a": 8.018, "c": 3.465}, "sites": [["Sc", "3f", 0.3969, 0, 0], ["Sc", "3g", 0.7499, 0, 0.5], ["Rh", "1a", 0, 0, 0], ["Al", "2d", "1/3", "2/3", 0.5]], "relaxed_in": "r²SCAN", "starting_structure": "a calculated one from the Alexandria database"}, "ground_state": {"method": "r²SCAN", "program": "dft", "energy_above_hull_meV_per_atom": 40, "magnetic_order": "ferromagnetic"}, "notes_on_the_results": {"notes": ["The anisotropy is not settled, since the spins' response to spin–orbit coupling could not be solved."]}, "run_times": {"this_calculation": ["r²SCAN single point with force-theorem magnetic anisotropy, stopped by an error (9 atoms, 275 k-points, spin-polarised): 32 s on 16 vCPUs (AMD EPYC)."]}}